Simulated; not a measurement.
{"formula": "V2O5", "space_group": "Pmmn", "property": "band gap", "method": {"name": "HSE06, without phonons or spin–orbit coupling, but for the values that name the coupling", "program": "dft", "known_error": "In our tests on 25 oxides of early transition metals to which it gave 2 to 4 eV, HSE06 missed the measured gap, mostly an edge of absorption, by 0.4 eV on average, and was usually too wide."}, "notes": ["HSE06's band edges were sought on its k-mesh, at points where the ground state's bands lie at or near their edges, and where its own levels pointed to a narrower gap. So a place that symmetry doesn't fix is usually taken from those bands, and is only rough.", "Coordinates of k are in the reciprocal axes of the conventional cell.", "The remaining notes are on the crystal's structure and ground state.", "A real form can lie above another if it is made at high pressure or temperature. DFT can also misrank two forms, as r²SCAN puts rutile above anatase, and hcp Co above bcc."], "structure": {"origin_choice": 2, "cell": {"a": 3.535, "b": 11.563, "c": 4.222}, "sites": [["V", "4e", 0.25, 0.1018, 0.1119], ["O", "2a", 0.25, 0.25, 1.0065], ["O", "4e", 0.25, 0.1032, 0.4853], ["O", "4e", 0.25, 0.5687, 0.9962]], "relaxed_in": "r²SCAN+rVV10", "starting_structure": "a measured one from the Crystallography Open Database"}, "values": {"band_gap_eV": 3.26, "gap_type": "indirect", "valence_top_at": "near k = (0.47, 0, 0.5)", "conduction_bottom_at": "Γ", "least_direct_gap_eV": 3.63, "least_direct_gap_at": "zone-boundary point k = (0, 0, 0.5)", "band_gap_with_spin_orbit_eV": 3.26}, "measured": ["The measured optical gap is 2.35 eV, at an unstated temperature, from Tauc plots of absorption spectra, on a single crystal, taken here to be of the form with space group Pmmn (quoted by Gorelov et al., arXiv:2204.13580, 2022).", "A measured optical gap includes the effect of vibrations, which usually narrow it, by as much as 1 eV in the widest gaps. The exciton's binding lowers it too, and only some calculations include that. It can lie above a calculated one where the gap is indirect or forbidden, or where it is read from a Tauc plot, which depends on the kind of transition that is assumed.", "Measured: band gap 2.4 eV.", "Measured: optical gap 2.38 eV (orthorhombic layered (Pmmn), optical reflectance).", "Measured: optical gap 2.11 eV (orthorhombic Pmmn, powder, 300 K, UV-vis diffuse reflectance).", "Measured: smallest direct gap 2.3 eV (powder, diffuse reflectance)."], "ground_state": {"method": "r²SCAN+rVV10", "program": "dft", "energy_above_hull_meV_per_atom": 7, "band_gap_eV": 2.05, "magnetic_order": "none"}, "notes_on_the_results": {"notes": ["Spin–orbit coupling doesn't change the gap in r²SCAN on this structure, and so is taken not to change HSE06's.", "The remaining notes are on the crystal's structure and ground state.", "The crystal lies 7 meV per atom above another structure of this formula, one from our own calculations in space group P4/nmm."]}, "run_times": {"this_property": ["HSE06 single point with band energies (14 atoms, 64 k-points, bands at 3 k-points): 39 s on 16 vCPUs (AMD EPYC).", "r²SCAN single point, 2 runs (14 atoms): 5 s (48 k-points) and 6 s (224 k-points) on 4 vCPUs (AMD EPYC).", "r²SCAN single point with band energies (14 atoms, 48 k-points, bands at 97 k-points): 7 s on 16 vCPUs (AMD EPYC).", "r²SCAN single point with band energies, 2 runs (14 atoms, 48 k-points): 6 s (bands at 8 k-points) and 7 s (bands at 31 k-points) on 4 vCPUs (AMD EPYC).", "r²SCAN+SOC single point with band energies (14 atoms, 48 k-points, with a search for the band edges): 2.4 min on 16 vCPUs (AMD EPYC).", "Together these used 52 vCPU-minutes.", "Of these, the runs added for a study of the band edges with spin–orbit coupling used 42 vCPU-minutes."]}}